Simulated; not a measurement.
{"formula": "RbMgCo2Br8", "space_group": "P-1", "property": "band gap", "method": {"name": "HSE06, without phonons or spin–orbit coupling", "program": "dft", "known_error": "In our tests on 44 magnetic insulators of 3d metals, HSE06 missed the measured gap, mostly an edge of absorption, by 0.7 eV on average, and was usually too wide."}, "notes": ["Whether the gap is direct is judged in the zone of the magnetic cell, which is twice as large as the crystal's primitive cell and folds its bands.", "HSE06 can hold up moments and open a false gap in a compound that is really a metal, as many with one d electron or a mixed valence are.", "The remaining notes are on the crystal's structure and ground state.", "r²SCAN+U+rVV10 can choose the wrong magnetic order, or give one to a crystal that really has none."], "caution": "The crystal's structure or ground state is in some doubt; see the notes after the results.", "values": {"band_gap_eV": 0.3, "gap_type": "indirect", "least_direct_gap_eV": 0.42, "sizes_of_the_largest_moments_within_atomic_spheres_μB": {"Co": 2.67, "Br": 0.25}}, "structure": {"cell": {"a": 6.572, "b": 6.597, "c": 9.895, "alpha": 72.21, "beta": 72.34, "gamma": 60.32}, "sites": [["Rb", "1a", 0, 0, 0], ["Mg", "1h", 0.5, 0.5, 0.5], ["Co", "2i", 0.2493, 0.2379, 0.2599], ["Br", "2i", 0.1257, 0.7772, 0.6716], ["Br", "2i", 0.2176, 0.5737, 0.3275], ["Br", "2i", 0.3453, 0.2992, 0.0034], ["Br", "2i", 0.4282, 0.1287, 0.6593]], "relaxed_in": "r²SCAN+U+rVV10 (U = 2.3 eV on Co)", "starting_structure": "a calculated one from the Alexandria database"}, "ground_state": {"method": "r²SCAN+U+rVV10", "program": "dft", "energy_above_hull_meV_per_atom": 101, "band_gap_eV": 0.0, "magnetic_order": "antiferromagnetic", "kind_of_order_is_decided_in_this_method": false}, "notes_on_the_results": {"notes": ["The remaining notes are on the crystal's structure and ground state.", "The crystal's relaxation began in space group R-3 with 12 atoms in the primitive cell, and didn't keep that symmetry.", "The magnetic order is undecided, since the lowest states are too close to rank with confidence.", "The ground state's Fermi level lies about 0.2 eV below a gap of about 2.6 eV, with 2 holes between them for every 24 atoms.", "The crystal comes out as a metal with its U, which suits insulators: a U favours moments, and an order of charges or orbitals that would open a gap can be missed."]}, "run_times": {"this_property": ["HSE06 single point with band energies, 3 runs (24 atoms, 16 k-points, spin-polarised): from 87 s (bands at 7 k-points) to 2.4 min (bands at 6 k-points) on 32 vCPUs (Intel Xeon), summing to 5.4 min.", "PBEsol+U single point, 2 runs (24 atoms, 6 k-points, spin-polarised): 15 to 19 s each on 4 vCPUs (Intel Xeon).", "PBEsol+U search for the lowest filling of the orbitals (24 atoms, 6 k-points, spin-polarised, light settings): 2.3 min on 4 vCPUs (Intel Xeon).", "Together these used 3.1 vCPU-hours."]}}